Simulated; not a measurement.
{"series": "Substitutes for C, and its vacancy, at the basal 90° Shockley partial (C core; single period) in 4H-SiC", "what_changes": "the defect", "about": "These values are gathered from the members' own records, and the series may have further members that aren't given here. A pair of members is compared in the methods that have both. The methods disagree on it if two put it in opposite orders, each by more than any stated margin, and it's otherwise too close to tell if one is within that margin. Signs are counted likewise. A percentage is null where the mean size is within the margin. Agreement between methods doesn't show that they're right.", "quantities": [{"quantity": "the binding energy at the best place found, with the Fermi level at mid-gap unless a note says otherwise, in eV (positive for attraction)", "methods_and_checks": ["Plane-wave PAW DFT, on periodic arrays of dislocations 1 to 4 nm apart. r²SCAN relaxed the structures, and the other methods are single points. This kind of calculation missed its small check against measurements. In Si, r²SCAN binds neutral O 44% and neutral B 90% more strongly than measured, and neutral Au 53% more weakly, though measurements average over sites. A weaker check of sites, mostly against images of nitride alloys, passed with 9 of 10: in eight cases in GaN, AlN and diamond (four from one experiment) r²SCAN puts the solute on the observed side of the core, as its size alone would, and in GaN it picks the dislocation that gathers more Al, but not the one that gathers more Mg. Binding energies in other hosts, and the charge levels, are unchecked."], "members": [{"member": "vacancy", "note": "Its charge is 0 at the core and +2 in the perfect crystal. Its record lists doubts.", "r²SCAN": 4.23, "HSE06": 3.94, "dielectric-dependent r²SCAN hybrid": 4.19}, {"member": "B", "note": "Its charge is −1 at the core and −1 in the perfect crystal.", "r²SCAN": 1.11, "HSE06": 1.09, "dielectric-dependent r²SCAN hybrid": 1.13}, {"member": "N", "note": "Its charge is +1 at the core and +1 in the perfect crystal. Its record lists doubts.", "r²SCAN": 0.53, "HSE06": 0.55, "dielectric-dependent r²SCAN hybrid": 0.55}, {"member": "O", "note": "Its charge is 0 at the core and +2 in the perfect crystal. Its record lists doubts.", "r²SCAN": 3.38, "HSE06": 2.99, "dielectric-dependent r²SCAN hybrid": 3.33}, {"member": "F", "note": "Its charge is +1 at the core and +1 in the perfect crystal. Its record lists doubts.", "r²SCAN": 3.8, "HSE06": 3.68, "dielectric-dependent r²SCAN hybrid": 3.88}, {"member": "Si", "note": "Its record lists doubts.", "r²SCAN": 2.45, "HSE06": 2.41, "dielectric-dependent r²SCAN hybrid": 2.48}, {"member": "P", "note": "Its charge is +1 at the core and +1 in the perfect crystal. Its record lists doubts.", "r²SCAN": 1.76, "HSE06": 1.74, "dielectric-dependent r²SCAN hybrid": 1.79}, {"member": "S", "note": "Its charge is +1 at the core and +2 in the perfect crystal. Its record lists doubts.", "r²SCAN": 1.8, "HSE06": 1.5, "dielectric-dependent r²SCAN hybrid": 1.79}, {"member": "Cl", "note": "Its charge is +1 at the core and +3 in the perfect crystal. Its record lists doubts.", "r²SCAN": 3.25, "HSE06": 2.83, "dielectric-dependent r²SCAN hybrid": 3.16}], "agreement": {"margin": 0.03, "all methods": {"on_each_member's_sign": {"agree": 9, "disagree": 0}, "on_each_pair's_order": {"agree": 35, "disagree": 1}}, "HSE06 against r²SCAN": {"on_each_member's_sign": {"agree": 9, "disagree": 0}, "on_each_pair's_order": {"agree": 35, "disagree": 1}, "mean_difference": -0.176, "mean_absolute_difference_as_percent_of_the_mean_size": 7.3, "mean_absolute_difference_in_changes_between_members_as_percent_of_their_mean_size": 13.4}, "dielectric-dependent r²SCAN hybrid against r²SCAN": {"on_each_member's_sign": {"agree": 9, "disagree": 0}, "on_each_pair's_order": {"agree": 35, "disagree": 0, "too_close_to_tell": 1}, "mean_difference": -0.00111, "mean_absolute_difference_as_percent_of_the_mean_size": 1.7, "mean_absolute_difference_in_changes_between_members_as_percent_of_their_mean_size": 4.0}}}]}